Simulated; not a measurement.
{"formula": "Cs3KAg2F9", "space_group": "P-3m1", "property": "a calculation that gave no result", "of": {"calculation": "a fit to the energies of spin orders", "settings": {"transition": "Néel"}}, "method": {"name": "a fit to the energies of spin orders, for the crystal as relaxed in r²SCAN", "program": "The DFT code for the ground state"}, "notes": ["The remaining notes are on the crystal's structure and ground state.", "r²SCAN can choose the wrong magnetic order, or give one to a crystal that really has none."], "caution": "Some of these results are doubtful; see the notes after them.", "structure": {"cell": {"a": 6.387, "c": 7.901}, "sites": [["Cs", "1a", 0, 0, 0], ["Cs", "2d", "1/3", "2/3", 0.3434], ["K", "1b", 0, 0, 0.5], ["Ag", "2d", "1/3", "2/3", 0.852], ["F", "3e", 0.5, 0, 0], ["F", "6i", 0.1793, 0.8207, 0.6954]], "relaxed_in": "r²SCAN", "starting_structure": "a calculated one from the Alexandria database"}, "ground_state": {"method": "r²SCAN", "program": "dft", "energy_above_hull_meV_per_atom": 21, "magnetic_order": "antiferromagnetic"}, "notes_on_the_results": {"notes": ["Those differ slightly, which adds to the error of any difference between the runs, and can by itself fail a check.", "The calculation in r²SCAN gave no ordering temperature. The couplings were to be fitted to the energies of collinear orders. 12 runs were made, in cells of up to 30 atoms, of which 6 are left out, for moments that changed their sizes or directions. The k-meshes have 36 to 100 points. The order's distortion, which is averaged out of the structure, is left out of these runs too. It lowers the calculated order, so the model can understate that order's stability and its ordering temperature. That leaves too few to fix the couplings, so there are no values. Spins that turn over or change size with their order don't follow a Heisenberg model.", "The remaining notes are on the crystal's structure and ground state.", "In its magnetic order, a distortion strains the crystal by up to 1.9% and shifts atoms by up to 0.05 Å, which is averaged out in the structure that is given.", "Without a U, the gap in r²SCAN of a compound with moments on an open d shell can be several times too narrow."]}, "run_times": {"this_calculation": ["r²SCAN single point, 15 runs (30 atoms, spin-polarised): from 11 s (50 k-points) to 36 s (36 k-points) on 16 vCPUs (Intel Xeon), summing to 4.8 min.", "r²SCAN single point, 4 runs (15 atoms, 100 k-points, spin-polarised): 24 to 44 s each on 4 vCPUs (Intel Xeon), summing to 2.3 min.", "r²SCAN single point (30 atoms, 36 k-points, spin-polarised): 2.9 min on 16 vCPUs (Intel Xeon).", "Together these used 2.2 vCPU-hours."]}}